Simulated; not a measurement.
{"material": "amorphous SiO₂/largely crystalline HfO₂ with an oxide layer of 75% Ge and 25% Ca", "family": "dipole layers between amorphous silica and largely crystalline hafnia", "design": {"dopant": "Ge", "codopant": "Ca", "share": 25}, "added_cations_1e14_per_cm2": {"Ca": 1.81, "Ge": 5.44}, "method": "Learned potentials made this structure. NEP89 quenched the two films, and PET-MAD relaxed them, and then, with every mass set to 25 u, melted the middle of the stack at 5000 K, held it at 3200 K for 4.5 ps, cooled it to 1400 K in 9 ps and then to 100 K, and relaxed it. r²SCAN at 500 eV (PAW, Γ point, dipole correction) then relaxed it for up to 12 steps, towards 0.12 eV/Å. Atoms tagged 0 stayed where the potentials put them, and those tagged 2 moved as one body. The undoped stacks' and crystalline oxides' values were calculated beforehand in the DFT code, with the same PAW files. A threshold shift is the vacuum step of a blank, which is the same stack with a layer of HfO₂, less this stack's.", "check_against_measurements": "This method missed its check: for six elements, differences between mean shifts were 0.32 V off, where 0.25 was allowed and predicting no change gives 0.44. That supports a large change's direction, and not its size. The other quantities are unchecked. No measured shift was compared for Ca. No measured shift was compared for Ge.", "limits": "There is no silicon channel, gate metal or fixed charge, and the layer was put at the interface by hand. The potentials have no explicit long-range electrostatics. PET-MAD's energies favour large dipoles more than r²SCAN's do, so it probably exaggerates differences between layers. The slab's free faces can set its gap. The melt's height is fixed by an assumed volume for each oxide, which the added thickness mostly repeats.", "note": "This is one small glass. Its step scatters from glass to glass by 0.6 to 1.2 V, depending on the layer, so only the mean of many is a prediction. A state's shares are as the DFT code divides it among the atoms, and another division would give other shares.", "zero_of_the_shifts": "The blank only adds HfO₂ to HfO₂, which should shift nothing, yet its vacuum step lies 0.26 ± 0.05 V from that of the stack with no layer, for an unknown cause. So the zero of these shifts is unsure by about that much, and those from the blank were mostly more negative than the measured ones. This layer's mean shift is negative from the blank and positive from the stack with no layer, so the calculation doesn't show which way it moves a threshold.", "threshold_shift_of_all_cells_V": {"mean": -0.26, "standard_error": 0.087, "cells": 128, "mean_from_the_stack_with_no_layer": 0.005}, "r2SCAN": {"vacuum_step_hafnia_less_silica_eV": -1.373, "slab_gap_eV": 3.852, "highest_filled_state_shares": {"O": 0.93, "Si": 0.04, "Hf": 0.0, "Ge": 0.0, "Ca": 0.02}, "lowest_empty_state_shares": {"O": 0.58, "Si": 0.03, "Hf": 0.11, "Ge": 0.28, "Ca": 0.01}, "threshold_shift_V": 0.407, "largest_force_left_eV_per_angstrom": 0.08, "dopants": {"Ca": {"effective_coordination_number": 4.68, "oxygen_bond_angstrom": 2.328, "share_of_its_oxygens_on_Si": 0.78, "share_of_its_oxygens_on_Hf": 0.11}, "Ge": {"effective_coordination_number": 3.86, "oxygen_bond_angstrom": 1.756, "share_of_its_oxygens_on_Si": 0.36, "share_of_its_oxygens_on_Hf": 0.64}}, "Si_O_Si_bridges": 41, "oxygens_on_one_Si": 15, "O_O_bonds": 0}, "HSE06_on_that_structure": {"vacuum_step_hafnia_less_silica_eV": -1.485, "slab_gap_eV": 4.997}, "structure_from_the_learned_potentials": {"cell_angstrom": [10.5, 10.5, 29.0], "elements": "O Si Si Si O O O Si O O O O O O O Si O O Si Si O O Si O O Si O O Si O Si O Si O Si O O O Si O O O O O Si Si O O O Si O O O O Si O O Si O O O O O Si O Si O Si Si Si O O O O Hf O O O Hf Hf O Hf O Hf Hf O O Hf O O O O Hf O O O O Hf Hf O O O Hf O O Hf O O O O Hf O Hf Hf O O Hf Hf Hf O O O O O O O O O Hf O O Hf Hf Hf Hf O O O O Hf O O O O O Ge O O O Ge Ca Ge O O Ge O O Ca O Ge O Ge O O O O", "tags": "0001010110010101001110110111000101111000000100001001010101111010110001011212121111122222121211121222222211212221121212112122121111212212112221111111111111111111111111", "positions_angstrom": [[7.743, 0.365, 5.607], [9.655, 6.299, 8.226], [7.18, 1.645, 6.482], [8.492, 5.722, 10.808], [1.966, 5.513, 5.81], [2.361, 3.352, 9.725], [10.245, 7.582, 7.441], [2.763, 9.733, 10.335], [2.435, 0.802, 10.693], [6.762, 8.245, 5.413], [7.498, 1.3, 8.06], [2.384, 6.72, 13.027], [8.402, 5.485, 7.576], [4.293, 8.848, 17.494], [0.429, 5.288, 8.148], [1.284, 7.526, 12.062], [3.124, 0.401, 6.834], [3.268, 7.054, 7.572], [6.317, 8.126, 13.493], [4.37, 4.226, 13.381], [6.888, 5.469, 10.683], [9.973, 4.476, 5.856], [5.467, 6.093, 11.158], [5.664, 7.343, 12.131], [5.882, 6.712, 7.4], [9.648, 3.13, 11.724], [8.728, 6.309, 12.282], [6.988, 10.023, 10.178], [1.796, 0.036, 7.704], [5.55, 1.588, 6.283], [4.544, 6.226, 8.158], [1.961, 8.85, 11.422], [3.195, 3.532, 8.25], [9.036, 6.716, 9.653], [9.828, 0.835, 16.639], [2.587, 7.632, 15.784], [0.422, 0.829, 15.495], [1.057, 1.199, 8.598], [6.973, 10.341, 8.609], [4.412, 6.795, 5.274], [4.245, 4.676, 7.776], [9.366, 8.758, 5.422], [4.045, 2.17, 8.359], [4.541, 4.965, 11.91], [7.913, 9.271, 6.002], [8.308, 4.665, 6.178], [7.144, 5.593, 5.375], [2.264, 9.379, 8.749], [3.041, 3.361, 13.231], [2.872, 6.86, 5.994], [5.365, 10.351, 8.251], [4.649, 6.42, 9.766], [7.734, 9.245, 7.651], [4.358, 9.618, 10.64], [6.051, 6.814, 5.789], [0.187, 2.213, 10.829], [7.751, 3.126, 6.152], [9.174, 7.285, 13.457], [6.461, 6.418, 14.173], [5.362, 8.598, 14.815], [9.258, 4.317, 10.677], [1.903, 3.441, 7.238], [8.244, 2.397, 12.071], [0.908, 4.65, 6.715], [4.076, 5.321, 14.594], [5.746, 10.204, 11.266], [0.64, 10.018, 6.733], [0.274, 8.526, 6.242], [4.538, 0.976, 7.401], [1.5, 1.902, 9.973], [1.712, 7.989, 5.604], [0.101, 7.954, 13.154], [1.517, 9.459, 17.988], [2.262, 5.815, 21.905], [10.346, 2.252, 19.661], [10.236, 2.32, 21.698], [7.289, 4.287, 16.057], [2.263, 9.316, 21.908], [7.63, 4.184, 18.19], [4.717, 5.72, 19.537], [7.99, 8.313, 13.771], [10.352, 5.988, 19.509], [9.262, 10.004, 17.445], [3.729, 9.314, 23.305], [6.393, 0.571, 22.203], [7.509, 2.322, 21.906], [4.981, 5.82, 21.721], [6.393, 7.569, 22.204], [8.399, 5.589, 19.378], [5.024, 0.568, 23.678], [0.686, 4.127, 19.96], [7.839, 4.071, 23.722], [10.422, 9.489, 19.408], [8.998, 0.388, 19.805], [3.774, 3.769, 19.055], [7.506, 9.321, 21.908], [0.578, 6.682, 17.554], [3.729, 2.314, 23.305], [8.986, 2.319, 23.286], [10.278, 7.57, 23.653], [7.838, 0.572, 23.721], [10.234, 5.818, 21.698], [3.728, 5.814, 23.303], [4.981, 9.32, 21.722], [3.778, 0.788, 18.818], [2.481, 7.661, 17.796], [2.581, 7.564, 23.722], [0.29, 1.478, 17.852], [2.581, 4.064, 23.721], [5.024, 7.566, 23.679], [1.149, 0.564, 22.186], [6.063, 7.495, 20.107], [7.472, 7.364, 18.61], [1.149, 4.064, 22.184], [2.167, 2.836, 16.911], [2.58, 0.564, 23.726], [6.381, 2.324, 15.818], [8.986, 5.818, 23.286], [5.033, 2.282, 19.616], [9.292, 6.191, 14.835], [10.279, 4.066, 23.654], [3.313, 5.68, 17.663], [10.276, 0.569, 23.654], [5.024, 4.068, 23.68], [6.125, 0.567, 20.04], [4.982, 2.321, 21.722], [1.062, 0.613, 20.133], [6.099, 5.73, 18.153], [2.308, 0.782, 17.376], [3.691, 7.55, 19.485], [2.264, 2.313, 21.908], [4.972, 9.257, 19.461], [1.148, 7.565, 22.184], [8.985, 9.319, 23.286], [7.617, 0.631, 18.373], [7.508, 5.82, 21.907], [8.528, 2.725, 19.162], [9.182, 7.893, 19.406], [7.839, 7.569, 23.72], [6.393, 4.07, 22.204], [10.234, 9.319, 21.698], [0.89, 6.444, 11.004], [8.403, 1.682, 16.612], [6.108, 4.063, 20.098], [6.351, 2.432, 18.046], [7.436, 5.947, 15.461], [9.632, 4.568, 17.292], [7.88, 7.02, 16.728], [6.734, 9.26, 18.45], [6.684, 2.051, 12.758], [1.356, 2.699, 14.534], [4.822, 9.735, 16.009], [1.337, 5.161, 15.27], [0.049, 3.622, 12.943], [2.654, 6.32, 14.698], [5.788, 3.402, 13.652], [1.068, 7.565, 19.993], [1.876, 4.626, 11.642], [3.36, 0.218, 15.802], [3.446, 3.95, 17.268], [6.947, 1.261, 14.253], [10.447, 5.667, 16.235], [5.99, 0.427, 16.579], [4.662, 3.271, 16.234], [6.179, 9.593, 12.665], [5.646, 1.337, 11.553]]}, "structure_after_r2SCAN": {"cell_angstrom": [10.5, 10.5, 29.0], "elements": "O Si Si Si O O O Si O O O O O O O Si O O Si Si O O Si O O Si O O Si O Si O Si O Si O O O Si O O O O O Si Si O O O Si O O O O Si O O Si O O O O O Si O Si O Si Si Si O O O O Hf O O O Hf Hf O Hf O Hf Hf O O Hf O O O O Hf O O O O Hf Hf O O O Hf O O Hf O O O O Hf O Hf Hf O O Hf Hf Hf O O O O O O O O O Hf O O Hf Hf Hf Hf O O O O Hf O O O O O Ge O O O Ge Ca Ge O O Ge O O Ca O Ge O Ge O O O O", "tags": "0001010110010101001110110111000101111000000100001001010101111010110001011212121111122222121211121222222211212221121212112122121111212212112221111111111111111111111111", "positions_angstrom": [[7.743, 0.365, 5.607], [9.655, 6.299, 8.226], [7.18, 1.645, 6.482], [8.536, 5.718, 10.77], [1.966, 5.513, 5.81], [2.372, 3.362, 9.717], [10.245, 7.582, 7.441], [2.805, 9.75, 10.309], [2.5, 0.824, 10.651], [6.762, 8.245, 5.413], [7.498, 1.3, 8.06], [2.487, 6.746, 12.952], [8.402, 5.485, 7.576], [4.458, 8.912, 17.403], [0.429, 5.288, 8.148], [1.371, 7.55, 12.008], [3.124, 0.401, 6.834], [3.268, 7.054, 7.572], [6.41, 8.115, 13.438], [4.43, 4.223, 13.314], [6.941, 5.438, 10.65], [9.973, 4.476, 5.856], [5.531, 6.09, 11.117], [5.764, 7.347, 12.073], [5.882, 6.712, 7.4], [9.685, 3.153, 11.666], [8.807, 6.284, 12.239], [7.013, 10.006, 10.173], [1.796, 0.036, 7.704], [5.55, 1.588, 6.283], [4.544, 6.226, 8.158], [2.009, 8.901, 11.412], [3.195, 3.532, 8.25], [9.05, 6.752, 9.642], [10.017, 0.826, 16.487], [2.747, 7.674, 15.702], [0.581, 0.82, 15.324], [1.057, 1.199, 8.598], [6.973, 10.341, 8.609], [4.412, 6.795, 5.274], [4.245, 4.676, 7.776], [9.366, 8.758, 5.422], [4.045, 2.17, 8.359], [4.598, 4.969, 11.854], [7.913, 9.271, 6.002], [8.308, 4.665, 6.178], [7.144, 5.593, 5.375], [2.264, 9.379, 8.749], [3.091, 3.376, 13.169], [2.872, 6.86, 5.994], [5.365, 10.351, 8.251], [4.687, 6.437, 9.753], [7.734, 9.245, 7.651], [4.393, 9.608, 10.614], [6.051, 6.814, 5.789], [0.238, 2.209, 10.833], [7.751, 3.126, 6.152], [9.27, 7.296, 13.373], [6.581, 6.41, 14.104], [5.512, 8.541, 14.806], [9.349, 4.341, 10.6], [1.903, 3.441, 7.238], [8.256, 2.436, 11.916], [0.908, 4.65, 6.715], [4.179, 5.322, 14.525], [5.768, 10.197, 11.251], [0.64, 10.018, 6.733], [0.274, 8.526, 6.242], [4.538, 0.976, 7.401], [1.533, 1.905, 9.958], [1.712, 7.989, 5.604], [0.191, 7.969, 13.092], [1.719, 9.504, 17.859], [2.518, 5.858, 21.753], [10.573, 2.296, 19.5], [10.491, 2.363, 21.546], [7.486, 4.296, 15.947], [2.519, 9.358, 21.756], [7.836, 4.213, 18.083], [4.948, 5.773, 19.398], [8.083, 8.33, 13.658], [10.571, 6.016, 19.374], [9.463, 10.005, 17.323], [3.984, 9.357, 23.153], [6.649, 0.614, 22.051], [7.764, 2.365, 21.754], [5.236, 5.863, 21.569], [6.649, 7.612, 22.052], [8.624, 5.634, 19.241], [5.279, 0.611, 23.526], [0.927, 4.165, 19.814], [8.095, 4.114, 23.57], [10.641, 9.531, 19.265], [9.235, 0.437, 19.674], [4.004, 3.815, 18.951], [7.761, 9.364, 21.756], [0.746, 6.735, 17.427], [3.984, 2.357, 23.153], [9.241, 2.362, 23.134], [10.533, 7.613, 23.501], [8.093, 0.615, 23.569], [10.49, 5.862, 21.546], [3.983, 5.857, 23.151], [5.236, 9.363, 21.57], [4.005, 0.849, 18.694], [2.669, 7.697, 17.722], [2.836, 7.607, 23.57], [0.482, 1.471, 17.696], [2.836, 4.107, 23.569], [5.28, 7.609, 23.527], [1.404, 0.608, 22.034], [6.306, 7.528, 19.967], [7.715, 7.413, 18.482], [1.404, 4.107, 22.032], [2.344, 2.879, 16.831], [2.836, 0.607, 23.574], [6.554, 2.343, 15.715], [9.241, 5.861, 23.134], [5.27, 2.324, 19.472], [9.428, 6.199, 14.724], [10.535, 4.109, 23.502], [3.504, 5.727, 17.568], [10.532, 0.612, 23.502], [5.28, 4.111, 23.528], [6.366, 0.61, 19.9], [5.237, 2.364, 21.57], [1.308, 0.66, 19.975], [6.317, 5.789, 18.008], [2.523, 0.814, 17.277], [3.932, 7.592, 19.383], [2.519, 2.356, 21.756], [5.204, 9.294, 19.329], [1.404, 7.608, 22.032], [9.24, 9.362, 23.134], [7.841, 0.656, 18.245], [7.763, 5.863, 21.755], [8.75, 2.758, 19.04], [9.413, 7.929, 19.319], [8.094, 7.612, 23.568], [6.649, 4.113, 22.052], [10.489, 9.362, 21.546], [0.98, 6.484, 10.934], [8.6, 1.683, 16.481], [6.364, 4.103, 19.942], [6.578, 2.453, 17.913], [7.588, 5.958, 15.372], [9.831, 4.581, 17.174], [8.104, 7.051, 16.604], [6.947, 9.289, 18.313], [6.738, 2.063, 12.662], [1.408, 2.75, 14.477], [4.989, 9.77, 15.905], [1.467, 5.206, 15.156], [0.05, 3.653, 12.908], [2.788, 6.364, 14.619], [5.843, 3.391, 13.562], [1.326, 7.594, 19.814], [1.882, 4.65, 11.61], [3.551, 0.274, 15.685], [3.626, 3.998, 17.171], [7.121, 1.294, 14.142], [10.589, 5.724, 16.124], [6.173, 0.445, 16.465], [4.854, 3.31, 16.166], [6.177, 9.607, 12.666], [5.668, 1.334, 11.502]]}, "run_times": ["melt and quench of 2 cells with the learned potential PET-MAD, 64 runs (166 atoms): 2,285 to 4,811 s each on 4 vCPUs (AMD EPYC, Intel Xeon).", "r²SCAN relaxation, 128 runs (166 atoms): 95 to 694 s each on 16 vCPUs (AMD EPYC, Intel Xeon).", "HSE06 single point, 4 runs (166 atoms): 393 to 558 s each on 16 vCPUs (AMD EPYC)."]}